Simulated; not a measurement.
{"material": "Cm ScAl₃N₄(010) on monolayer WS₂", "what": "A dielectric film's permittivity, and the inverse capacitance of its ideal interface, calculated in r²SCAN+rVV10", "check_against_measurements": "The interface capacitance from this method failed its check against measurements, so it is only an ideal, abrupt interface's and shouldn't be taken for a real device's. On six measured capacitors it did worse than guessing, being about 60 m²/F too low for two of amorphous Al₂O₃, for which sapphire stood in, and from 7 too low to 9 too high for the others. The permittivities were far better than guessing, but also missed the bars that were set beforehand: the static one through a few crystals with soft modes, and the electronic one narrowly.", "cell": {"method": "Both lattices are from r²SCAN+rVV10 in VASP, and the channel is strained to fit the film. This is the pair's smallest fit, whose faces needn't be those that would grow. The learned potential PET-MAD, with D3's dispersion, relaxed 32 placings and chose the endings and how the two lie, on a thicker channel that was then cut to one layer. r²SCAN+rVV10 in our DFT code then relaxed the stack to 0.01 eV/Å, within any symmetry that it nearly had, and with the channel's furthest plane of atoms held where that potential left it. The DFT runs have no spin. It wasn't searched for unstable modes, and nothing tests whether the two would react.", "film": {"bulk_lattice_lengths_A": [11.554, 3.202, 5.592], "atoms": 224, "thickness_between_outer_atoms_A": 21.3, "plane_at_the_interface_before_relaxing": "2 Sc and 6 Al and 8 N"}, "channel": {"bulk_lattice_lengths_A": [3.167, 3.167, 12.419], "atoms": 39, "thickness_between_outer_atoms_A": 3.2, "plane_at_the_interface_before_relaxing": "13 S", "strain_in_the_plane": "+2.2% and −2.1%"}, "shortest_distance_across": "2.94 Å, from the channel's S to the film's N"}, "warnings": ["The film is one ordered cell that stands in for an alloy, and its face is named on that cell's axes.", "The film meets the channel with a bare cut of its crystal, whose atoms lack neighbours. A real, passivated face may lie further off, and each Å of vacuum adds 11.3 m²/F."], "definitions": "The permittivity is along the film's normal. For a film of thickness t, 1/C per area is t/(ε ε₀) plus this one interface's inverse capacitance, and a capacitor's other interface adds its own. t counts from where the film would begin if all its atoms had the density of its middle, and each Å by which that plane is moved into the film adds 11.29/ε m²/F. A negative value only means that the film acts thinner than t. The added oxide thickness is the same quantity in Å of SiO₂. The channel's quantum capacitance is left out, and is a further term in series, which can be far larger. Here t counts from 2.08 Å above the channel's highest atom. Our DFT code's own output counts t from the input's dielectric_boundary, midway between the two sides, so it prints another value.", "with_relaxed_ions": {"method": "r²SCAN+rVV10, on 3×3 k-points with 0.026 eV of Fermi–Dirac smearing. A charged sheet over the film draws in 3×10¹² electrons per cm², and the values come from a straight line through the potential's change in the film. The ions relax in its field, at 0 K, with the film free along its normal and in shear but clamped in its plane. Constant forces cancel those that the first relaxation left.", "program": "Our DFT code (PAW, 500 eV)", "known_error": "The permittivity was a median of 4% from measurements at room temperature, on 39 crystals, but four of the five measured above 30 came out 18 to 110% too high. The inverse capacitance failed its check, and in trials on about 40 stacks a thicker film, a tighter relaxation or an electrode's finer k-mesh moved it by up to 0.8 m²/F, but for one that then fell into another structure.", "errors_from_the_lines_bend_and_any_leak_alone": {"permittivity": 0.04, "inverse_capacitance_m2_per_F": 0.06}, "static_permittivity": 9.16, "inverse_interface_capacitance_m2_per_F": 5.0, "added_oxide_thickness_A": 1.7}, "with_frozen_ions": {"method": "r²SCAN+rVV10, on 3×3 k-points with 0.026 eV of Fermi–Dirac smearing. A charged sheet over the film draws in 3×10¹² electrons per cm², and the values come from a straight line through the potential's change in the film. The ions are frozen.", "program": "Our DFT code (PAW, 500 eV)", "known_error": "The permittivity was 5% too high on average, against 36 measured crystals. This inverse capacitance wasn't compared with measurements. A k-mesh twice as fine moved it by up to 0.3 m²/F on ten electrodes. VASP repeated it within 0.5 on five of the six stacks that had a value in both codes.", "errors_from_the_lines_bend_and_any_leak_alone": {"permittivity": 0.01, "inverse_capacitance_m2_per_F": 0.09}, "electronic_permittivity": 4.8, "inverse_interface_capacitance_m2_per_F": 5.5, "added_oxide_thickness_A": 1.9}, "bulk_crystal": {"method": "The dielectric response of the film's bulk crystal in r²SCAN+rVV10, along the film's normal, at 0 K and in a fixed cell", "program": "our DFT code", "known_error": "Against measurements, the electronic value was 5% too high on average (41 crystals). The static one was a median of 5% off (43), but up to 60% too high where a mode is soft, and over three times too high in rutile.", "pressure_at_this_lattice_GPa": -0.2, "static_permittivity": 9.08, "electronic_permittivity": 4.82}, "structure": {"about": "As relaxed above. The first 224 atoms are the film's.", "cell_in_the_plane_A": [[-11.184, 0.0], [-5.592, -10.111]], "symbols": "Sc Al Al Al N N N N Sc Al Al Al N N N N Sc Al Al Al N N N N Sc Al Al Al N N N N Sc Al Al Al N N N N Sc Al Al Al N N N N Sc Al Al Al N N N N Sc Al Al Al N N N N Sc Al Al Al N N N N Sc Al Al Al N N N N Sc Al Al Al N N N N Sc Al Al Al N N N N Sc Al Al Al N N N N Sc Al Al Al N N N N Sc Al Al Al N N N N Sc Al Al Al N N N N Sc Al Al Al N N N N Sc Al Al Al N N N N Sc Al Al Al N N N N Sc Al Al Al N N N N Sc Al Al Al N N N N Sc Al Al Al N N N N Sc Al Al Al N N N N Sc Al Al Al N N N N Sc Al Al Al N N N N Sc Al Al Al N N N N Sc Al Al Al N N N N Sc Al Al Al N N N N S W S S W S S W S S W S S W S S W S S W S S W S S W S S W S S W S S W S S W S", "positions_A": "-8.47 -5.17 33.09; -6.70 -7.46 32.48; -8.17 -10.05 32.64; -6.76 -2.52 32.58; -6.56 -5.69 32.77; -8.31 -8.25 32.71; -6.63 -0.78 33.02; -8.39 -3.25 32.68; -11.14 -0.11 31.42; -9.30 -2.56 31.24; -11.18 -5.07 31.30; -9.34 -7.63 31.26; -9.17 -0.65 31.26; -11.16 -3.11 31.24; -9.45 -5.76 31.41; -11.16 -8.15 31.19; -8.37 -5.12 29.79; -6.47 -7.55 29.59; -8.33 -10.12 29.66; -6.53 -2.56 29.63; -6.38 -5.65 29.65; -8.34 -8.15 29.64; -6.59 -0.68 29.75; -8.38 -3.05 29.62; -11.15 -0.06 28.11; -9.26 -2.49 28.04; -11.12 -5.05 28.07; -9.30 -7.60 28.06; -9.16 -0.58 28.06; -11.13 -3.08 28.05; -9.38 -5.73 28.13; -11.15 -8.10 28.03; -8.35 -5.10 26.51; -6.45 -7.53 26.45; -8.32 -10.09 26.47; -6.50 -2.55 26.46; -6.35 -5.62 26.47; -8.32 -8.13 26.46; -6.59 -0.67 26.49; -8.35 -3.03 26.45; -11.14 -0.04 24.88; -9.24 -2.47 24.86; -11.11 -5.03 24.87; -9.29 -7.60 24.87; -9.15 -0.56 24.87; -11.11 -3.07 24.86; -9.38 -5.72 24.89; -11.14 -8.08 24.86; -8.35 -5.09 23.28; -6.44 -7.52 23.26; -8.31 -10.09 23.27; -6.49 -2.54 23.27; -6.35 -5.62 23.27; -8.31 -8.13 23.27; -6.58 -0.67 23.27; -8.35 -3.02 23.27; -11.14 -0.04 21.66; -9.24 -2.47 21.67; -11.11 -5.03 21.67; -9.29 -7.60 21.67; -9.15 -0.56 21.67; -11.11 -3.07 21.67; -9.38 -5.72 21.67; -11.14 -8.07 21.67; -8.35 -5.10 20.06; -6.45 -7.52 20.08; -8.31 -10.09 20.07; -6.49 -2.54 20.07; -6.35 -5.62 20.07; -8.31 -8.13 20.07; -6.58 -0.67 20.05; -8.34 -3.02 20.08; -11.14 -0.05 18.42; -9.24 -2.47 18.49; -11.11 -5.04 18.47; -9.30 -7.60 18.48; -9.15 -0.57 18.47; -11.11 -3.07 18.47; -9.39 -5.73 18.45; -11.15 -8.08 18.49; -8.36 -5.12 16.82; -6.46 -7.54 16.89; -8.32 -10.10 16.86; -6.50 -2.54 16.88; -6.36 -5.63 16.88; -8.33 -8.13 16.88; -6.58 -0.67 16.80; -8.35 -3.04 16.91; 0.01 -0.07 15.13; -9.26 -2.50 15.35; -11.12 -5.06 15.28; -9.33 -7.62 15.31; -9.17 -0.59 15.29; -11.14 -3.09 15.29; -9.39 -5.74 15.19; -11.18 -8.11 15.32; -8.36 -5.17 13.52; -6.51 -7.61 13.70; -8.38 -10.12 13.64; -6.55 -2.56 13.68; -6.38 -5.70 13.68; -8.36 -8.17 13.70; -6.67 -0.70 13.51; -8.37 -3.10 13.75; -0.09 -0.10 11.79; -9.50 -2.42 12.47; -10.98 -5.04 12.28; -9.54 -7.61 12.34; -9.38 -0.65 12.20; -11.10 -3.24 12.25; -9.42 -5.86 11.92; -11.19 -8.30 12.26; -2.88 -5.17 33.09; -12.29 -7.46 32.48; -13.76 -10.05 32.64; -12.35 -2.52 32.58; -12.15 -5.69 32.77; -13.91 -8.25 32.71; -1.04 -0.78 33.02; -2.80 -3.25 32.68; -5.55 -0.11 31.42; -3.71 -2.56 31.24; -5.59 -5.07 31.30; -14.93 -7.63 31.26; -3.58 -0.65 31.26; -5.57 -3.11 31.24; -3.86 -5.76 31.41; -5.57 -8.15 31.19; -2.78 -5.12 29.79; -12.06 -7.55 29.59; -13.92 -10.12 29.66; -12.12 -2.56 29.63; -11.97 -5.65 29.65; -13.93 -8.15 29.64; -1.00 -0.68 29.75; -2.79 -3.05 29.62; -5.56 -0.06 28.11; -3.66 -2.49 28.04; -5.52 -5.05 28.07; -14.89 -7.60 28.06; -3.56 -0.58 28.06; -5.53 -3.08 28.05; -3.79 -5.73 28.13; -5.55 -8.10 28.03; -13.94 -5.10 26.51; -12.04 -7.53 26.45; -13.91 -10.09 26.47; -12.09 -2.55 26.46; -11.94 -5.62 26.47; -13.91 -8.13 26.46; -1.00 -0.67 26.49; -2.76 -3.03 26.45; -5.55 -0.04 24.88; -3.65 -2.47 24.86; -5.51 -5.03 24.87; -14.88 -7.60 24.87; -3.56 -0.56 24.87; -5.52 -3.07 24.86; -3.79 -5.72 24.89; -5.55 -8.08 24.86; -13.94 -5.09 23.28; -12.03 -7.52 23.27; -13.90 -10.09 23.27; -12.08 -2.54 23.27; -11.94 -5.62 23.27; -13.90 -8.13 23.27; -0.99 -0.67 23.27; -2.75 -3.02 23.27; -5.55 -0.04 21.66; -3.65 -2.46 21.67; -5.52 -5.03 21.67; -14.88 -7.60 21.67; -3.55 -0.56 21.67; -5.51 -3.07 21.67; -3.79 -5.72 21.67; -5.55 -8.07 21.67; -13.94 -5.10 20.06; -12.04 -7.52 20.08; -13.90 -10.09 20.07; -12.08 -2.54 20.07; -11.95 -5.62 20.07; -13.91 -8.13 20.07; -0.99 -0.67 20.05; -2.75 -3.02 20.08; -5.55 -0.05 18.43; -3.65 -2.47 18.49; -5.52 -5.04 18.47; -14.89 -7.60 18.48; -3.55 -0.57 18.47; -5.52 -3.07 18.47; -3.79 -5.73 18.45; -5.56 -8.08 18.48; -13.95 -5.12 16.83; -12.05 -7.54 16.89; -13.91 -10.10 16.86; -12.09 -2.54 16.88; -11.95 -5.64 16.88; -13.92 -8.13 16.88; -0.99 -0.67 16.80; -2.76 -3.04 16.91; -5.58 -0.07 15.14; -3.67 -2.49 15.35; -5.53 -5.06 15.28; -14.92 -7.62 15.32; -3.58 -0.59 15.29; -5.54 -3.09 15.29; -3.80 -5.74 15.19; -5.59 -8.11 15.31; -13.94 -5.15 13.53; -12.10 -7.62 13.70; -13.99 -10.13 13.64; -12.14 -2.57 13.68; -11.97 -5.72 13.69; -13.96 -8.17 13.71; -1.07 -0.71 13.51; -2.78 -3.08 13.75; -5.69 -0.10 11.80; -3.90 -2.39 12.46; -5.38 -4.98 12.30; -15.15 -7.57 12.38; -3.77 -0.62 12.20; -5.51 -3.18 12.24; -3.84 -5.82 11.94; -5.59 -8.30 12.26; -12.47 -8.91 6.04; -12.90 -7.11 7.60; -12.49 -8.94 9.17; -7.74 -1.92 6.01; -8.17 -0.12 7.58; -7.75 -1.92 9.15; -8.62 -5.04 6.02; -9.03 -3.22 7.57; -8.59 -5.01 9.15; -15.49 -9.70 6.00; -4.73 -7.88 7.56; -15.50 -9.68 9.12; -10.77 -2.70 6.02; -11.18 -0.89 7.57; -10.74 -2.68 9.14; -11.62 -5.80 6.06; -12.04 -3.99 7.61; -11.62 -5.80 9.19; -1.74 -0.36 6.04; -7.73 -8.66 7.60; -1.71 -0.35 9.17; -2.58 -3.47 6.05; -3.01 -1.67 7.62; -2.59 -3.48 9.19; -14.61 -6.58 6.02; -3.86 -4.79 7.60; -14.64 -6.60 9.14; -4.73 -1.14 6.05; -10.75 -9.44 7.61; -4.77 -1.15 9.16; -5.58 -4.25 6.02; -6.02 -2.45 7.58; -5.61 -4.27 9.14; -6.47 -7.37 6.00; -6.88 -5.56 7.56; -6.45 -7.35 9.14; -9.47 -8.13 6.05; -9.89 -6.32 7.62; -9.45 -8.13 9.18"}, "run_times": ["structure search with the learned potential PET-MAD and D3 (302 atoms): 563 s on 16 vCPUs (Intel Xeon).", "r²SCAN+rVV10 relaxation of the stack in our DFT code (263 atoms): 527 s on 32 vCPUs (AMD EPYC).", "r²SCAN+rVV10 gating of the stack with frozen ions in our DFT code (263 atoms): 659 s on 32 vCPUs (AMD EPYC).", "r²SCAN+rVV10 gating of the stack with relaxed ions in our DFT code (263 atoms): 2,066 s on 60 vCPUs (Intel Xeon).", "r²SCAN+rVV10 dielectric response of the bulk crystal in our DFT code (8 atoms): 58 s on 16 vCPUs (AMD EPYC)."]}